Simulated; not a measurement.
{"formula": "CsNaPuF6", "space_group": "P-31c", "property": "effective masses", "method": {"name": "r²SCAN without spin–orbit coupling or phonons, as the bare bands' conductivity masses, averaged over each edge's carriers at 300 K", "program": "The DFT code and BoltzTraP2 26.3.1"}, "notes": ["A carrier's mass is the harmonic mean over directions.", "The distance to the next band is the least at one k-point, among the states within 0.1 eV of the edge.", "The masses are averaged over magnetic domains.", "A density-of-states mass is that of one band with both spins which would hold as many carriers.", "The moments are held in their order, which a real crystal may have lost at 300 K. Another order, even of nearly the same energy, can halve or double a heavy mass.", "Values are capped at 50 mₑ. A heavier mass is only rough, and the interpolation's noise can make it far too light.", "In reality an actinide's 5f bands are much changed by spin–orbit coupling and by correlation, which are left out, so the figures for any edge that is made of them are only a rough guide.", "The remaining notes are on the crystal's structure and ground state.", "A partly filled 5f shell has several states in r²SCAN, and a calculation can end in one that is up to 0.1 eV per atom above the lowest, with another gap and another ranking of the magnetic orders.", "r²SCAN puts the filled 5f levels of plutonium too high and the empty ones too low, so the real gap may be much wider than r²SCAN's, as it was by 1.5 to 2 eV in our tests of three dioxides.", "With spin–orbit coupling a gap in r²SCAN is usually too narrow, so it needn't be nearer the real one than the gap without.", "r²SCAN can choose the wrong magnetic order, or give one to a crystal that really has none."], "caution": "Some of these results are doubtful; see the notes after them.", "structure": {"cell": {"a": 6.071, "c": 12.523}, "sites": [["Cs", "2b", 0, 0, 0], ["Na", "2c", "1/3", "2/3", 0.25], ["Pu", "2d", "2/3", "1/3", 0.25], ["F", "12i", 0.0175, 0.3879, 0.6563]], "relaxed_in": "r²SCAN", "starting_structure": "a calculated one from the Alexandria database"}, "values": {"electron_mass_mₑ": "over 50", "electron_masses_by_direction_mₑ": {"in the ab plane": "over 50", "along c": "over 50"}, "electron_density_of_states_mass_mₑ": 23, "effective_density_of_conduction_states_at_300_K_per_cm3": 2.8e+21, "conduction_bottom_at": "M", "distance_to_the_next_conduction_band_of_its_spin_eV": 0.0, "distance_to_the_conduction_bottom_of_the_other_spin_eV": 0.94, "hole_mass_mₑ": "over 50", "hole_masses_by_direction_mₑ": {"in the ab plane": "over 50", "along c": "over 50"}, "hole_density_of_states_mass_mₑ": 26, "effective_density_of_valence_states_at_300_K_per_cm3": 3.4e+21, "valence_top_at": "M", "distance_to_the_next_valence_band_of_its_spin_eV": 0.0, "distance_to_the_valence_top_of_the_other_spin_eV": 2.66}, "ground_state": {"method": "r²SCAN", "program": "dft", "energy_above_hull_meV_per_atom": null, "magnetic_order": "ferromagnetic", "kind_of_order_is_decided_in_this_method": false}, "notes_on_the_results": {"notes": ["Electrons, whose edge lies at M: 430 mₑ in the ab plane and 1600 along c, with a harmonic mean of 560. Their density-of-states mass, that of one band with both spins which would hold as many carriers as all their valleys do, is 23.0 mₑ. At the edge's own wavevector, the next band of its spin lies 0.01 eV higher. Among the states within 0.1 eV of the edge, that vertical distance falls to zero. The other spin's edge lies about 0.94 eV higher.", "Holes, whose edge lies at M: 260 mₑ in the ab plane and 2500 along c, with a harmonic mean of 370. Their density-of-states mass, that of one band with both spins which would hold as many carriers as all their valleys do, is 26.4 mₑ. Two bands of one spin meet at the edge, to within 5 meV. The other spin's edge lies about 2.66 eV lower.", "The gap of these bands, 1.61 eV, is well under HSE06's, 3.99, so their edges may be other states than the real ones, or have other shapes.", "A check of the slopes at some points suggests that the interpolation makes the electrons about 14% too heavy.", "The remaining notes are on the crystal's structure and ground state.", "The ground state's moments on plutonium are the spins alone, without the orbital moments that spin–orbit coupling brings. The real moments on plutonium, and their order, may be quite different, or they may vanish.", "The magnetic order is undecided, since the lowest states are too close to rank with confidence.", "A distortion to a lower symmetry strains the crystal by up to 2.4% and shifts atoms by up to 0.07 Å, which is averaged out in the structure that is given.", "A run with spin–orbit coupling can settle in several states, so it was started both afresh and from the saved density of a run without the coupling. The start from the density gives the values with the coupling, since it ended 60 meV per Pu atom below the fresh start, which had a gap of 1.58 eV. These starts can't rule out a still lower state. Each run that read the density was on the DFT code, and its time includes a repeat of the run that saved it."], "on_the_method": {"known_error": "We have no test on magnets or on bands as narrow as its electrons' and holes', whose masses depend strongly on the functional, and whose real carriers often hop as small polarons."}}, "run_times": {"this_property": ["r²SCAN single point with band energies, 4 runs (18 atoms, 120 k-points, spin-polarised): from 95 s (bands at 44 k-points) to 4.5 min (bands at 320 k-points) on 16 vCPUs (Intel Xeon), summing to 12 min.", "BoltzTraP2, band interpolation and Boltzmann transport (18 atoms, 10 bands, 44 irreducible k-points): 3 s on 4 vCPUs (AMD EPYC).", "Together these used 3.1 vCPU-hours."]}}